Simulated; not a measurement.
{"formula": "InGaCrF6", "space_group": "C2", "property": "magnetic ground state among collinear orders", "method": {"name": "r²SCAN+U (U = 1 eV on Cr)", "program": "dft", "known_error": "On oxides and halides with a U in our tests, it told rightly whether a magnet has a net moment or is an antiferromagnet in 158 of 184, missed measured ordered moments by 0.3 μB on average, and gave an order to 10 of 11 that really have none. Its competing phases and elements may have used one too. Put on one zero, their energies agreed within 0.13 meV per atom in nine of ten, but about one magnetic run in fifty ended in another state."}, "notes": ["The moments are spins alone, and a site's is that within a sphere whose radius is about 0.4 of its atom's shortest bond.", "In our tests on five chlorides and bromides, the gap in r²SCAN with a U was up to 1.5 eV too narrow. We have tested no fluoride, whose gap may be several eV too narrow."], "caution": "Some of these results are doubtful; see the notes after them.", "structure": {"cell": {"a": 5.627, "b": 9.039, "c": 5.871, "beta": 91.45}, "sites": [["In", "2a", 0, 0, 0], ["Ga", "2b", 0, 0.3231, 0.5], ["Cr", "2b", 0, 0.6612, 0.5], ["F", "4c", 0.1215, 0.4872, 0.679], ["F", "4c", 0.1396, 0.1883, 0.7028], ["F", "4c", 0.2057, 0.8135, 0.6584]], "relaxed_in": "r²SCAN+U (U = 1 eV on Cr)", "starting_structure": "a calculated one from the Alexandria database"}, "values": {"magnetic_order": "ferromagnetic", "kind_of_order_is_decided_in_this_method": false, "net_moment_μB_per_formula_unit": 4.0, "magnetisation_T": 0.31, "site_moments_μB": {"Cr": 3.14}, "list_of_orders": [{"order": "spins opposed in all of the Cr–Cr pairs at 5.32 Å and all at 5.87 Å", "energy_meV_per_magnetic_atom": -0.1}, {"order": "spins opposed in all of the Cr–Cr pairs at 5.32 Å and none at 5.87 Å", "energy_meV_per_magnetic_atom": -0.1}, {"order": "parallel spins", "energy_meV_per_magnetic_atom": 0}, {"order": "spins opposed in none of the Cr–Cr pairs at 5.32 Å and all at 5.87 Å", "energy_meV_per_magnetic_atom": 0.1}]}, "ground_state": {"method": "r²SCAN+U", "program": "dft", "energy_above_hull_meV_per_atom": 84}, "notes_on_the_results": {"notes": ["By their coarse meshes of k-points, the list's energies can be several meV off.", "The lowest orders that were compared lie within 1 meV per magnetic atom of each other, so in this method the crystal would order only below about 10 K, if at all, unless other pairs of spins couple more strongly.", "The magnetic order is undecided, since the lowest states are too close to rank with confidence. One of them has opposed spins and no net moment, and the values are for another.", "No state is clearly lower than this one, of those found from six collinear starts. The list's distances and energies, per Cr, are from rougher runs with fewer k-points, on the structure relaxed from parallel spins. With the full k-points, and relaxed only where that promised a gain, the best other state lies 0.1 meV per Cr lower. That is so slight that parallel spins are shown by convention. The gap depends on the order: in r²SCAN+U and on the same k-points, another state, with opposed spins and no net moment, has a gap that is 0.11 eV wider. The list leaves out further states, from +0.2 up.", "The electrons with a U may settle in several states, and this is the lowest that a search found in this cell."]}}